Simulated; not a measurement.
{"formula": "LaAuSn2", "space_group": "P2_1/m", "property": "electric field gradients and quadrupole couplings", "method": {"name": "r²SCAN", "program": "dft", "known_error": "These runs use's own PAW data, which differ from the ground state's."}, "notes": ["The gradients are for atoms at rest. Vzz is the tensor's principal value of largest size. A coupling is the size of eQVzz/h, for the isotope's tabulated quadrupole moment Q (Stone, IAEA, INDC(NDS)-0833, 2021). A site's number counts its element's sites in the structure's order.", "Spin–orbit coupling is left out, which can move the gradients at and beside Au and Sn. In our tests it moved some heavy elements' by next to nothing, and Bi's in Bi₂Se₃ by over half.", "The remaining notes are on the crystal's structure and ground state.", "r²SCAN puts grey tin, the reference for Sn, about 0.1 eV per atom too far below white tin, the metal (against the real difference in Mehl et al., arXiv:2010.07168). So a metal's formation energy can be about 0.1 eV too high for each Sn atom, as our fit to measured intermetallics also finds, with a wide scatter. That changes its energy above the hull only where elemental Sn is a competing phase."], "caution": "Some of these results are doubtful; see the notes after them.", "values": {"sites": {"La": {"Vzz_1e21_V_per_m2": -3.01, "asymmetry": 0.54, "isotope": "139La", "quadrupole_coupling_size_MHz": 15.0, "highest_NQR_line_MHz": 3.11}, "Au": {"Vzz_1e21_V_per_m2": -17.2, "asymmetry": 0.35, "Vzz_axis": "at 17° to its shortest bond (to Sn)", "isotope": "197Au", "quadrupole_coupling_size_MHz": 227, "highest_NQR_line_MHz": 116}, "Sn1": {"Vzz_1e21_V_per_m2": -11.5, "asymmetry": 0.44}, "Sn2": {"Vzz_1e21_V_per_m2": -17.8, "asymmetry": 0.02}}}, "structure": {"cell": {"a": 4.657, "b": 4.653, "c": 10.055, "beta": 101.82}, "sites": [["La", "2e", 0.1147, 0.25, 0.2175], ["Au", "2e", 0.4264, 0.25, 0.6738], ["Sn", "2e", 0.3523, 0.25, 0.9317], ["Sn", "2e", 0.7816, 0.25, 0.4893]], "relaxed_in": "r²SCAN", "starting_structure": "a calculated one from the Alexandria database"}, "ground_state": {"method": "r²SCAN", "program": "dft", "energy_above_hull_meV_per_atom": 12, "magnetic_order": "none"}, "notes_on_the_results": {"notes": ["By Löwdin's projections in the DFT code, Au's d orbitals hold 9.61 electrons, and dxy + dx²−y² − (dxz + dyz)/2 − dz² is +0.03, with z along the axis of Vzz. These counts move charge from anions to cations, so they compare only between sites with like neighbours, and to about 0.03 electron. A positive imbalance makes Vzz more positive, but uneven p orbitals, which aren't counted, often outweigh it.", "The gradient at Au is less sure than the known error says. Those of linear gold(I) were 11 to 38% too small, and those of square-planar gold(III) up to 1.9 mm/s off, most of all where the measured one is near zero.", "At La, Sn1 and Sn2, a coarser mesh of k-points may change the gradient by up to a quarter, or by 0.04 × 10²¹ V/m² where it is small."]}, "run_times": {"this_property": ["r²SCAN single point with electric field gradients (8 atoms, 1,890 k-points): 78 s on 16 vCPUs (Intel Xeon).", "r²SCAN single point with electric field gradients on a coarser k-mesh as a check (8 atoms, 880 k-points): 2.0 min on 4 vCPUs (Intel Xeon).", "r²SCAN single point (8 atoms, 420 k-points): 16 s on 16 vCPUs (AMD EPYC).", "Together these used 33 vCPU-minutes."]}}